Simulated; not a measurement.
{"formula": "K3Na(SeO3)2", "space_group": "P-3m1", "property": "spin–orbit splittings at the band edges", "method": {"name": "r²SCAN with spin–orbit coupling", "program": "dft", "known_error": "In our tests on 11 semiconductors with no atom heavier than tellurium, r²SCAN's split-off energies were typically 5% under the measured ones (in Carrier and Wei, arXiv:cond-mat/0403409), while its gaps are usually too narrow, and its spin splittings have had only one test against measurement (Sakano et al., arXiv:1205.3005)."}, "notes": ["The bands, and so the gap, were made self-consistent with spin–orbit coupling, with no atom moved.", "The crystal has an inversion, which with time reversal keeps every level twofold, so no band's spins are split.", "The remaining notes are on the crystal's structure and ground state.", "The gap in r²SCAN is typically 20 to 30% too narrow, by our tests."], "values": {"r²SCAN_gap_without_the_coupling_eV": 4.6, "r²SCAN_gap_with_the_coupling_eV": 4.6, "valence_top_at": "A", "conduction_bottom_at": "K", "valence_spin_splitting_meV": 0, "valence_spin_splitting_coefficient_α_eV_Å": 0, "conduction_spin_splitting_meV": 0, "conduction_spin_splitting_coefficient_α_eV_Å": 0}, "structure": {"cell": {"a": 5.908, "c": 6.939}, "sites": [["K", "1a", 0, 0, 0], ["K", "2d", "1/3", "2/3", 0.3527], ["Na", "1b", 0, 0, 0.5], ["Se", "2d", "1/3", "2/3", 0.8188], ["O", "6i", 0.1838, 0.8162, 0.7147]], "relaxed_in": "r²SCAN", "starting_structure": "a calculated one, made by putting other elements into a structure from the Materials Project or the Crystallography Open Database and relaxing it with the learned potential PET-OMat"}, "ground_state": {"method": "r²SCAN", "program": "dft", "energy_above_hull_meV_per_atom": 1, "magnetic_order": "none"}, "notes_on_the_results": {"notes": ["Without the coupling, neither edge is a threefold level that lies clear of the other bands, so no split-off energy is given.", "The remaining notes are on the crystal's structure and ground state.", "The crystal's relaxation began in space group P-3 with 12 atoms in the primitive cell, and ended within 0.03 Å of the higher symmetry of space group P-3m1."]}, "run_times": {"this_property": ["r²SCAN+SOC single point with band energies (12 atoms, 4×4×4 k-mesh, with a search for the band edges over many further k-points): 11 s on 16 vCPUs (Intel Xeon)."]}}